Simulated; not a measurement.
{"formula": "TlEu2S3", "space_group": "P-3m1", "property": "relaxed structure and formation energy", "method": {"name": "r²SCAN+rVV10", "program": "our DFT code"}, "notes": ["A learned potential took the relaxation's first steps, and DFT finished it. No distortion of lower symmetry was looked for, except any that an order of spins or orbitals brings, so the crystal may be unstable against one.", "The values with spin–orbit coupling rest on a further run, with no atom moved and the spins started along c. All the others leave it out. In our tests on six compounds, our DFT code and VASP differed by 0.01 eV per atom on average in the coupling's effect on the formation energy.", "The hull is built from a list of measured and predicted phases of these elements, in the same method. Most of those were relaxed by a learned potential and then loosely by DFT, which in a few left the potential's cell as it was.", "Without spin–orbit coupling, which lowers free atoms of Tl, Pb, Bi and Po, the cohesive energy is too high.", "A label such as S1 counts that element's sites, in the structure's order.", "Our list of phases has no other structure of this formula, so none was compared.", "r²SCAN can make the volume of a compound of divalent Eu 5% too small."], "caution": "Some of these results are doubtful; see the notes after them.", "values": {"formation_energy_eV_per_atom": -1.855, "energy_above_hull_meV_per_atom": 0, "cohesive_energy_eV_per_atom": 4.58, "band_gap_eV": 0.0, "states_at_fermi_level_per_eV_per_atom": 1.16, "unenhanced_sommerfeld_coefficient_mJ_per_K2_per_mol_of_atoms": 2.73, "density_g_per_cm3": 6.31, "volume_Å3_per_atom": 26.49, "magnetic_order": "antiferromagnetic", "kind_of_order_is_decided_in_this_method": false, "net_moment_μB_per_formula_unit": 0.0, "formation_energy_with_spin_orbit_eV_per_atom": -1.842, "band_gap_with_spin_orbit_eV": 0.0, "states_at_fermi_level_with_spin_orbit_per_eV_per_atom": 1.21, "dimensions_of_bonding": 3, "is_polar": false, "nearest_neighbours_Å": {"Eu–S": 2.78, "Tl–S": 3.24}, "neighbours": {"Tl": "6 S at 3.24 Å [TlS₆ octahedron, angles 80 to 100°]", "Eu": "6 S (3 at 2.78 and 3 at 2.96 Å) [EuS₆ octahedron, angles 87 to 96°]", "S1": "6 Eu at 2.96 Å", "S2": "3 Eu at 2.78 Å and 3 Tl at 3.24 Å"}, "lowest_mixture_of_other_formulas": [{"formula": "Eu3S4", "space_group": "I-43d", "share_of_atoms": 0.583, "formation_energy_eV_per_atom": -2.247, "structure_is_from": "the Materials Project"}, {"formula": "Tl2S", "space_group": "P3", "share_of_atoms": 0.25, "formation_energy_eV_per_atom": -0.418, "structure_is_from": "the Materials Project"}, {"formula": "EuS", "space_group": "Fm-3m", "share_of_atoms": 0.167, "formation_energy_eV_per_atom": -2.493, "structure_is_from": "the Materials Project"}], "energy_above_that_mixture_meV_per_atom": -23}, "structure": {"cell": {"a": 4.151, "c": 10.652}, "sites": [["Tl", "1a", 0, 0, 0], ["Eu", "2d", "1/3", "2/3", 0.3371], ["S", "1b", 0, 0, 0.5], ["S", "2d", "1/3", "2/3", 0.7958]], "relaxed_in": "r²SCAN+rVV10", "before_relaxation": {"source": "a guess, made by putting other elements into another crystal's structure, and relaxing or resizing it with learned potentials", "space_group": "P-3m1", "cell": {"a": 4.169, "c": 10.736}, "sites": [["Tl", "1a", 0, 0, 0], ["Eu", "2d", "1/3", "2/3", 0.338], ["S", "1b", 0, 0, 0.5], ["S", "2d", "1/3", "2/3", 0.7944]]}}, "notes_on_the_results": {"notes": ["The states at the Fermi level are averaged over about 0.1 eV. Its bands overlap so little that this average may be what gives it most of them, so they and the Sommerfeld coefficient are only rough.", "Through its 6 S, Tl shares edges with 6 Tl and 6 Eu, and corners with 6 Eu. Through its 6 S, Eu shares edges with 3 Tl and 9 Eu, and corners with 3 Tl and 3 Eu (Eu–S–Eu 180°).", "The formation energy is relative to hcp Tl, distorted bcc Eu (antiferromagnetic in r²SCAN+rVV10) and orthorhombic S₈.", "The relaxed crystal is itself among the listed phases, one built by analogy with a form of PbEu₂S₃.", "The magnetic order is undecided, since the lowest states are too close to rank with confidence.", "It has no gap, as the valence and conduction bands overlap, by at least 0.10 eV. r²SCAN puts europium's filled 4f states too high, which often closes a gap. In that functional the crystal's electrons nearly fill whole bands, so the real one may well be a semiconductor.", "r²SCAN+rVV10 can choose the wrong magnetic order in a metal."], "on_the_method": {"known_error": "On compounds with a large volume per atom in our tests, it missed measured formation enthalpies by 0.06 eV per atom and volumes by 1.7% on average. Its competing phases and elements may have used any of our builds. Put on one zero, their energies agreed within 0.13 meV per atom in nine of ten, but about one magnetic run in fifty ended in another state."}}, "run_times": {"relaxation_and_ground_state": ["The learned potential PET-OMat, first guess at the structure, which DFT may not use (6 atoms): 17 s on 4 vCPUs (Intel Xeon).", "Our DFT code, r²SCAN+rVV10 single point, 11 runs (spin-polarised): from 8 s to 40 s (both of those: 6 atoms, 72 k-points, light settings) on 4 vCPUs (Intel Xeon), summing to 3.6 min.", "Our DFT code, r²SCAN+rVV10 single point, 8 runs (spin-polarised, light settings): from 4 s (12 atoms, 144 k-points) to 68 s (24 atoms, 144 k-points) on 16 vCPUs, summing to 2.4 min.", "Our DFT code, r²SCAN+rVV10 relaxation, 3 runs (spin-polarised): from 6 s (6 atoms, 243 k-points, 5 steps) to 16 s (12 atoms, 288 k-points, 2 steps) on 16 vCPUs, summing to 28 s.", "Our DFT code, r²SCAN+rVV10 single point (6 atoms, 243 k-points, spin-polarised, light settings): 1.9 min on 4 vCPUs (Intel Xeon).", "Our DFT code, r²SCAN+rVV10 single point (12 atoms, 144 k-points, spin-polarised, light settings): 8 s on 16 vCPUs (AMD EPYC).", "Our DFT code, r²SCAN+rVV10 single point with band energies (12 atoms, 288 k-points, bands at 102 k-points, spin-polarised): 20 s on 16 vCPUs (Intel Xeon).", "Our DFT code, r²SCAN+rVV10 single point with density of states (12 atoms, 98 k-points, 784-point k-mesh for the density of states, spin-polarised): 18 s on 16 vCPUs (Intel Xeon).", "Our DFT code, r²SCAN+rVV10+SOC single point with density of states (12 atoms, 98 k-points, 784-point k-mesh for the density of states): 42 s on 16 vCPUs (Intel Xeon).", "Together these used 93 vCPU-minutes."]}}